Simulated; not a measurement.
{"formula": "Rb2S", "space_group": "Pnma", "property": "lattice thermal conductivity", "of": {"temperature_K": 600}, "method": {"name": "the phonons' Boltzmann equation with three-phonon, four-phonon and isotope scattering, and wave-like tunnelling between branches, on forces from r²SCAN+rVV10", "program": "The DFT code, phono3py 4.13 and FourPhonon 1.3, with our own scripts for the force constants", "known_error": "In our tests near 300 K, some in PBEsol, crystals that were too anharmonic for this method or had imaginary modes came out at 0.3 to 4 times the measured value."}, "notes": ["An element's sites are numbered in the order in which the structure lists them.", "Wavevectors q are in the reciprocal axes of the conventional cell.", "The remaining notes are on the crystal's structure and ground state.", "The gap in r²SCAN+rVV10 is typically 20 to 30% too narrow, by our tests."], "caution": "Some of these results are doubtful; see the notes after them.", "structure": {"cell": {"a": 8.141, "b": 5.066, "c": 9.916}, "sites": [["Rb", "4c", 0.0254, 0.25, 0.1759], ["Rb", "4c", 0.1501, 0.25, 0.5743], ["S", "4c", 0.2473, 0.25, 0.889]], "relaxed_in": "r²SCAN+rVV10", "starting_structure": "a calculated one from the Materials Project"}, "values": {"conductivity_W_per_m_K": null}, "ground_state": {"method": "r²SCAN+rVV10", "program": "dft", "energy_above_hull_meV_per_atom": 0, "magnetic_order": "none"}, "notes_on_the_results": {"notes": ["The conductivity isn't settled, since in displacements as large as thermal motion's at 600 K the cubic forces are 38.2% of the harmonic ones, and we trust force constants of the lattice at rest only up to 30%. The fitted force constants give no imaginary phonon.", "Its phonons' widths are on average 13.5% of their frequencies, where we trust this perturbation theory only up to 8%. Without four-phonon scattering, whose calculated rates are unsure once they are so high, the mean width would be 8.7%. The solution itself came to 0.41 W/(m K), as a mean over directions. That and the figures below may be far off, and count as no values. In our tests, crystals that were too anharmonic mostly came out at 0.4 to 0.9 times their measured conductivities, but CuI at 4 times. The force constants were fitted to the forces in 118 randomly displaced supercells, with Born charges found by perturbation theory with r²SCAN.", "By direction, the solution came to 0.37 W/(m K) along a, 0.40 along b and 0.45 along c.", "The heat capacity is 1.21 MJ/(m³ K). In displacements as large as classical thermal motion's, the cubic forces are 38% of the harmonic ones. The strongest bonds set that figure, which says little of a loosely held atom. Over all the modes, most of which carry little heat, the phonons' widths are on average 13.5% of their frequencies, and would be 8.7% without four-phonon scattering. Four-phonon collisions make 30% of the scattering of those that carry the heat.", "Half of the heat is carried by phonons below 30 cm⁻¹, and nine tenths below 96, in a spectrum that reaches 228 and whose widest gap runs from 107 to 130. Half is carried by free paths of over 2.6 nm, in modes that hold 1.9% of the heat capacity. Half is carried by phonons that are faster than 1.4 km/s, and half by those that live longer than 1.6 ps. These medians follow whichever modes still carry the heat, so more scattering can raise them.", "By frequency, in steps of 20 cm⁻¹ from zero, the shares of the heat are 31, 32, 11, 9, 10, 1, 0, 1 and 2%, with 3% above 180. By branch, counted from the lowest at each wavevector, the first 6 carry 19, 19, 21, 6, 3 and 1%, and the other 30 together 31%.", "These are the 8 modes with the largest shares of the heat on this mesh of 637 wavevectors, each with its number of equivalent wavevectors, its frequency, speed and lifetime, and their joint share: branch 3 at q = (0, 0, 1/7), ×2, 16 cm⁻¹, 3.2 km/s, 14 ps, 3.4%; branch 3 at q = (0, 1/13, 0), ×2, 15 cm⁻¹, 2.9 km/s, 12 ps, 2.6%; branch 3 at q = (1/7, 0, 1/7), ×4, 22 cm⁻¹, 3.0 km/s, 5.6 ps, 2.2%; branch 3 at q = (1/7, 0, 0), ×2, 15 cm⁻¹, 2.5 km/s, 11 ps, 2.1%; branch 3 at q = (1/7, 1/13, 1/7), ×8, 27 cm⁻¹, 2.8 km/s, 3.0 ps, 1.8%; branch 1 at q = (1/7, 0, 1/7), ×4, 11 cm⁻¹, 1.5 km/s, 17 ps, 1.7%; branch 2 at q = (0, 0, 1/7), ×2, 8 cm⁻¹, 1.7 km/s, 26 ps, 1.7%; branch 1 at q = (1/7, 0, 0), ×2, 10 cm⁻¹, 1.7 km/s, 20 ps, 1.6%. The modes nearest Γ also stand for the longer waves that the mesh misses, so their shares, and those of the lowest frequencies, depend on the mesh. The four-phonon rates are sampled at random, so the lifetime and share of a mode that is scattered mostly that way can be far off.", "It would be 29% higher without four-phonon scattering, the same with one isotope of each element, and the same by relaxation times, which treat every collision as resisting the flow. Tunnelling between modes gives 43% of it, or 0.18 W/(m K), which is left out of the shares of the heat above. Our own correction for the longest sound waves, which phono3py's mesh samples poorly, gives 6% of the conductivity. In grains of 100 nm, whose walls scatter every phonon, it is 0.39 W/(m K), or 95% as much. That includes 0.18 W/(m K) of tunnelling, which was calculated again with the walls' scattering added to the modes' widths. Of the heat in those grains, tunnelling aside, half is carried below 33 cm⁻¹ and nine tenths below 97, and the lowest three branches carry 55%. With tunnelling, the conductivity within such a grain is 0.35 W/(m K) along a, 0.38 along b and 0.43 along c. Tunnelling isn't calculated again for the mean values without four-phonon scattering and with one isotope of each element, but is held at 0.18 W/(m K).", "By the fitted force constants, the lowest optical mode at Γ is 34 cm⁻¹, moving the atoms mostly along b, with 84% of its kinetic energy on Rb (50% on Rb1 and 34% on Rb2) and 16% on S; and the lowest mode of the waves that double the cell, at q = (0, 0, 1/2), is 21 cm⁻¹, moving the atoms mostly along b, with 85% of its kinetic energy on Rb (46% on Rb1 and 39% on Rb2) and 15% on S. Under 40 cm⁻¹ the fit can be off by tens of cm⁻¹, and can hide a weak instability. A mode can be low because its atoms are heavy, so these shares needn't show which atom is held most loosely.", "At 600 K its phonons are strongly damped. Heat then also shifts their frequencies, which is left out, and can change the value by a third or more.", "A separate calculation of its harmonic spectrum, by frozen waves, found no imaginary mode at its own wavevectors."]}, "run_times": {"this_property": ["Drawing of randomly displaced supercells: 1 s on 4 vCPUs (AMD EPYC).", "r²SCAN+rVV10 single point, 122 runs: from 6 s (36 atoms, 8 k-points) to 59 s (60 atoms, 9 k-points) on 16 vCPUs, summing to 26 min.", "r²SCAN DFPT permittivity and Born charges with their ground state (12 atoms, 54 k-points, further k-points of its own for the field's response): 78 s on 4 vCPUs (AMD EPYC).", "phono3py and FourPhonon, phonon Boltzmann transport with three-phonon scattering and randomly sampled four-phonon processes, after a fit of force constants to given forces (12 atoms, 637 three-phonon q-points): 2.7 min on 16 vCPUs (AMD EPYC).", "Together these used 7.8 vCPU-hours."]}}